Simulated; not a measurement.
{"formula": "GdTa3O9", "space_group": "P2_1/m", "property": "infrared spectrum", "method": {"name": "r²SCAN, from the harmonic vibrations at Γ and the Born charges, with those charges from Berry phases, and with the electronic permittivity in HSE06", "program": "dft", "known_error": "In our tests of r²SCAN on 200 measured infrared and Raman lines of 41 crystals, half of the frequencies were within 1.6% and nine in ten within 7%, soft ones worst, but no intensity was compared with a measurement; none of those tests was on a magnet."}, "notes": ["By symmetry, the optical modes are 20Ag + 16Bg, seen in Raman spectra alone; and 18Au + 21Bu, seen in infrared spectra alone.", "The lines are at their harmonic, transverse frequencies, and a negative one is imaginary. Stability away from Γ wasn't calculated. Intensities are areas, averaged over directions and for a mole of the formula as it's written. A relative one has the largest as 100, and is null where symmetry forbids the line. Brackets give the direction of the field that is absorbed. Only the main shares of the kinetic energy are given. A line with no motion named may still stretch bonds.", "The values leave out spin–orbit coupling.", "The remaining notes are on the crystal's structure and ground state.", "In a wide-gap oxide of Ti, V, Nb, Ta, Mo or W, the gap in r²SCAN is typically 0 to 15% below the measured edge of absorption, by our tests.", "r²SCAN can choose the wrong magnetic order, or give one to a crystal that really has none."], "caution": "Some of these results are doubtful; see the notes after them.", "values": {"infrared_active_lines": 39, "strongest_line_cm-1": null, "as_calculated_for_the_unstable_structure": {"strongest_line_cm-1": 134, "its_intensity_km_per_mol": 2105, "total_intensity_km_per_mol": 21697, "highest_polar_longitudinal_frequency_cm-1": 954, "lines": [{"frequency_cm-1": -45, "symmetry": "Au (∥ b)", "relative_intensity": 28, "raman_active": false, "kinetic_energy": "Ta 92%"}, {"frequency_cm-1": 64, "symmetry": "Au (∥ b)", "relative_intensity": 0, "raman_active": false, "kinetic_energy": "Ta 90%"}, {"frequency_cm-1": 75, "symmetry": "Bg", "relative_intensity": null, "raman_active": true, "kinetic_energy": "Ta 97%"}, {"frequency_cm-1": 87, "symmetry": "Au (∥ b)", "relative_intensity": 0, "raman_active": false, "kinetic_energy": "Ta 90%"}, {"frequency_cm-1": 91, "symmetry": "Ag", "relative_intensity": null, "raman_active": true, "kinetic_energy": "Gd 86%"}, {"frequency_cm-1": 112, "symmetry": "Bu (⊥ b)", "relative_intensity": 0, "raman_active": false, "kinetic_energy": "Gd 69%, Ta 28%"}, {"frequency_cm-1": 115, "symmetry": "Au (∥ b)", "relative_intensity": 17, "raman_active": false, "kinetic_energy": "Gd 49%, Ta 45%"}, {"frequency_cm-1": 123, "symmetry": "Ag", "relative_intensity": null, "raman_active": true, "kinetic_energy": "Gd 60%, Ta 34%"}, {"frequency_cm-1": 131, "symmetry": "Bg", "relative_intensity": null, "raman_active": true, "kinetic_energy": "Ta 50%, Gd 41%"}, {"frequency_cm-1": 132, "symmetry": "Bu (⊥ b)", "relative_intensity": 9, "raman_active": false, "kinetic_energy": "Ta 40%, Gd 37%, O 23%"}, {"frequency_cm-1": 134, "symmetry": "Au (∥ b)", "relative_intensity": 100, "raman_active": false, "kinetic_energy": "O 47%, Ta 30%, Gd 23%"}, {"frequency_cm-1": 147, "symmetry": "Ag", "relative_intensity": null, "raman_active": true, "kinetic_energy": "Ta 46%, Gd 37%, O 17%"}, {"frequency_cm-1": 153, "symmetry": "Bu (⊥ b)", "relative_intensity": 17, "raman_active": false, "kinetic_energy": "Ta 64%, O 23%"}, {"frequency_cm-1": 156, "symmetry": "Bg", "relative_intensity": null, "raman_active": true, "kinetic_energy": "Ta 68%, Gd 27%"}, {"frequency_cm-1": 160, "symmetry": "Bu (⊥ b)", "relative_intensity": 43, "raman_active": false, "kinetic_energy": "Ta 51%, O 47%"}, {"frequency_cm-1": 166, "symmetry": "Au (∥ b)", "relative_intensity": 1, "raman_active": false, "kinetic_energy": "Ta 62%, O 36%"}, {"frequency_cm-1": 174, "symmetry": "Bu (⊥ b)", "relative_intensity": 49, "raman_active": false, "kinetic_energy": "O 40%, Ta 33%, Gd 27%"}, {"frequency_cm-1": 179, "symmetry": "Ag", "relative_intensity": null, "raman_active": true, "kinetic_energy": "Ta 69%, O 26%"}, {"frequency_cm-1": 198, "symmetry": "Au (∥ b)", "relative_intensity": 14, "raman_active": false, "kinetic_energy": "Ta 53%, O 46%"}, {"frequency_cm-1": 200, "symmetry": "Bg", "relative_intensity": null, "raman_active": true, "kinetic_energy": "Ta 51%, Gd 29%, O 19%"}, {"frequency_cm-1": 200, "symmetry": "Bu (⊥ b)", "relative_intensity": 38, "raman_active": false, "kinetic_energy": "O 69%, Ta 26%"}, {"frequency_cm-1": 203, "symmetry": "Ag", "relative_intensity": null, "raman_active": true, "kinetic_energy": "O 65%, Ta 30%"}, {"frequency_cm-1": 218, "symmetry": "Bu (⊥ b)", "relative_intensity": 11, "raman_active": false, "kinetic_energy": "Ta 70%, O 28%"}, {"frequency_cm-1": 222, "symmetry": "Ag", "relative_intensity": null, "raman_active": true, "kinetic_energy": "O 59%, Ta 36%"}, {"frequency_cm-1": 239, "symmetry": "Au (∥ b)", "relative_intensity": 40, "raman_active": false, "kinetic_energy": "O 86%"}, {"frequency_cm-1": 244, "symmetry": "Bu (⊥ b)", "relative_intensity": 21, "raman_active": false, "kinetic_energy": "O 92%"}, {"frequency_cm-1": 258, "symmetry": "Ag", "relative_intensity": null, "raman_active": true, "kinetic_energy": "O 82%, Ta 17%"}, {"frequency_cm-1": 260, "symmetry": "Bg", "relative_intensity": null, "raman_active": true, "kinetic_energy": "O 87%"}, {"frequency_cm-1": 274, "symmetry": "Bu (⊥ b)", "relative_intensity": 24, "raman_active": false, "kinetic_energy": "O 93%"}, {"frequency_cm-1": 283, "symmetry": "Ag", "relative_intensity": null, "raman_active": true, "kinetic_energy": "O 92%"}, {"frequency_cm-1": 290, "symmetry": "Bg", "relative_intensity": null, "raman_active": true, "kinetic_energy": "O 97%"}, {"frequency_cm-1": 310, "symmetry": "Ag", "relative_intensity": null, "raman_active": true, "kinetic_energy": "O 97%"}, {"frequency_cm-1": 311, "symmetry": "Au (∥ b)", "relative_intensity": 5, "raman_active": false, "kinetic_energy": "O 96%"}, {"frequency_cm-1": 314, "symmetry": "Bu (⊥ b)", "relative_intensity": 16, "raman_active": false, "kinetic_energy": "O 69%, Ta 28%"}, {"frequency_cm-1": 321, "symmetry": "Bu (⊥ b)", "relative_intensity": 41, "raman_active": false, "kinetic_energy": "O 75%, Ta 25%"}, {"frequency_cm-1": 329, "symmetry": "Au (∥ b)", "relative_intensity": 54, "raman_active": false, "kinetic_energy": "O 81%, Ta 19%", "motion": "stretches Ta–O"}, {"frequency_cm-1": 339, "symmetry": "Bu (⊥ b)", "relative_intensity": 46, "raman_active": false, "kinetic_energy": "O 79%, Ta 20%"}, {"frequency_cm-1": 344, "symmetry": "Bg", "relative_intensity": null, "raman_active": true, "kinetic_energy": "O 99%"}, {"frequency_cm-1": 349, "symmetry": "Au (∥ b)", "relative_intensity": 2, "raman_active": false, "kinetic_energy": "O 77%, Ta 23%"}, {"frequency_cm-1": 349, "symmetry": "Ag", "relative_intensity": null, "raman_active": true, "kinetic_energy": "O 84%, Ta 16%"}, {"frequency_cm-1": 357, "symmetry": "Bu (⊥ b)", "relative_intensity": 18, "raman_active": false, "kinetic_energy": "O 96%"}, {"frequency_cm-1": 360, "symmetry": "Ag", "relative_intensity": null, "raman_active": true, "kinetic_energy": "O 91%"}, {"frequency_cm-1": 367, "symmetry": "Bg", "relative_intensity": null, "raman_active": true, "kinetic_energy": "O 94%"}, {"frequency_cm-1": 380, "symmetry": "Ag", "relative_intensity": null, "raman_active": true, "kinetic_energy": "O 96%"}, {"frequency_cm-1": 383, "symmetry": "Au (∥ b)", "relative_intensity": 0, "raman_active": false, "kinetic_energy": "O 97%", "motion": "stretches Ta–O"}, {"frequency_cm-1": 390, "symmetry": "Bu (⊥ b)", "relative_intensity": 13, "raman_active": false, "kinetic_energy": "O 89%"}, {"frequency_cm-1": 398, "symmetry": "Ag", "relative_intensity": null, "raman_active": true, "kinetic_energy": "O 96%"}, {"frequency_cm-1": 400, "symmetry": "Bu (⊥ b)", "relative_intensity": 17, "raman_active": false, "kinetic_energy": "O 86%"}, {"frequency_cm-1": 421, "symmetry": "Bg", "relative_intensity": null, "raman_active": true, "kinetic_energy": "O 97%"}, {"frequency_cm-1": 424, "symmetry": "Ag", "relative_intensity": null, "raman_active": true, "kinetic_energy": "O 98%"}, {"frequency_cm-1": 441, "symmetry": "Bu (⊥ b)", "relative_intensity": 27, "raman_active": false, "kinetic_energy": "O 82%, Ta 18%"}, {"frequency_cm-1": 445, "symmetry": "Bg", "relative_intensity": null, "raman_active": true, "kinetic_energy": "O 99%", "motion": "stretches Ta–O"}, {"frequency_cm-1": 458, "symmetry": "Au (∥ b)", "relative_intensity": 53, "raman_active": false, "kinetic_energy": "O 97%", "motion": "stretches Ta–O"}, {"frequency_cm-1": 461, "symmetry": "Ag", "relative_intensity": null, "raman_active": true, "kinetic_energy": "O 98%"}, {"frequency_cm-1": 466, "symmetry": "Bu (⊥ b)", "relative_intensity": 8, "raman_active": false, "kinetic_energy": "O 93%"}, {"frequency_cm-1": 478, "symmetry": "Ag", "relative_intensity": null, "raman_active": true, "kinetic_energy": "O 99%"}, {"frequency_cm-1": 479, "symmetry": "Bu (⊥ b)", "relative_intensity": 29, "raman_active": false, "kinetic_energy": "O 94%"}, {"frequency_cm-1": 485, "symmetry": "Au (∥ b)", "relative_intensity": 6, "raman_active": false, "kinetic_energy": "O 97%", "motion": "stretches Ta–O"}, {"frequency_cm-1": 494, "symmetry": "Ag", "relative_intensity": null, "raman_active": true, "kinetic_energy": "O 98%"}, {"frequency_cm-1": 547, "symmetry": "Bg", "relative_intensity": null, "raman_active": true, "kinetic_energy": "O 99%", "motion": "stretches Ta–O"}, {"frequency_cm-1": 561, "symmetry": "Bu (⊥ b)", "relative_intensity": 36, "raman_active": false, "kinetic_energy": "O 93%"}, {"frequency_cm-1": 583, "symmetry": "Au (∥ b)", "relative_intensity": 43, "raman_active": false, "kinetic_energy": "O 99%", "motion": "stretches Ta–O"}, {"frequency_cm-1": 590, "symmetry": "Au (∥ b)", "relative_intensity": 40, "raman_active": false, "kinetic_energy": "O 99%", "motion": "stretches Ta–O"}, {"frequency_cm-1": 599, "symmetry": "Bg", "relative_intensity": null, "raman_active": true, "kinetic_energy": "O 99%", "motion": "stretches Ta–O"}, {"frequency_cm-1": 614, "symmetry": "Bg", "relative_intensity": null, "raman_active": true, "kinetic_energy": "O 99%", "motion": "stretches Ta–O"}, {"frequency_cm-1": 629, "symmetry": "Bu (⊥ b)", "relative_intensity": 82, "raman_active": false, "kinetic_energy": "O 96%", "motion": "stretches Ta–O"}, {"frequency_cm-1": 645, "symmetry": "Ag", "relative_intensity": null, "raman_active": true, "kinetic_energy": "O 99%", "motion": "stretches Ta–O"}, {"frequency_cm-1": 658, "symmetry": "Ag", "relative_intensity": null, "raman_active": true, "kinetic_energy": "O 97%", "motion": "stretches Ta–O"}, {"frequency_cm-1": 680, "symmetry": "Au (∥ b)", "relative_intensity": 0, "raman_active": false, "kinetic_energy": "O 96%", "motion": "stretches Ta–O"}, {"frequency_cm-1": 701, "symmetry": "Bg", "relative_intensity": null, "raman_active": true, "kinetic_energy": "O 97%", "motion": "stretches Ta–O"}, {"frequency_cm-1": 823, "symmetry": "Bu (⊥ b)", "relative_intensity": 80, "raman_active": false, "kinetic_energy": "O 98%", "motion": "stretches Ta–O"}, {"frequency_cm-1": 869, "symmetry": "Bg", "relative_intensity": null, "raman_active": true, "kinetic_energy": "O 100%", "motion": "stretches Ta–O"}, {"frequency_cm-1": 873, "symmetry": "Au (∥ b)", "relative_intensity": 0, "raman_active": false, "kinetic_energy": "O 100%", "motion": "stretches Ta–O"}, {"frequency_cm-1": 939, "symmetry": "Ag", "relative_intensity": null, "raman_active": true, "kinetic_energy": "O 97%", "motion": "stretches Ta–O"}, {"frequency_cm-1": 961, "symmetry": "Bg", "relative_intensity": null, "raman_active": true, "kinetic_energy": "O 99%", "motion": "stretches Ta–O"}]}}, "structure": {"cell": {"a": 5.313, "b": 7.485, "c": 8.223, "beta": 92.44}, "sites": [["Gd", "2e", 0.0338, 0.25, 0.4349], ["Ta", "2a", 0, 0, 0], ["Ta", "4f", 0.473, 0.0074, 0.6983], ["O", "2e", 0.0947, 0.25, 0.9807], ["O", "2e", 0.3421, 0.25, 0.657], ["O", "2e", 0.4295, 0.25, 0.3122], ["O", "4f", 0.1506, 0.5612, 0.7855], ["O", "4f", 0.2616, 0.5408, 0.467], ["O", "4f", 0.3226, 0.5536, 0.1204]], "relaxed_in": "r²SCAN", "starting_structure": "a calculated one from the Materials Project"}, "ground_state": {"method": "r²SCAN", "program": "dft", "energy_above_hull_meV_per_atom": 0, "magnetic_order": "antiferromagnetic", "kind_of_order_is_decided_in_this_method": false}, "notes_on_the_results": {"notes": ["The field's k-mesh was a little too coarse. So HSE06's response is corrected by half of the change that PBEsol shows from that mesh to a converged one, since HSE06's electronic permittivity changed by about that share in our tests. Uncorrected, the mean electronic permittivity is 4.52. In our tests HSE06's electronic permittivity was 5% below the measured one in MnO, and 7 to 25% below PBEsol+U's in four oxides.", "The second strongest line, at 629 cm⁻¹, is 82% as strong as the strongest, so a small error could make them change places. No line or strength counts as a value, since the structure is unstable.", "The Born charges, as means over directions and each element's atoms, are 4.18 for Gd, 7.21 for Ta and −2.87 for O.", "An imaginary frequency means that in r²SCAN the crystal would distort along that vibration. Moving the atoms along the vibration at 45i cm⁻¹ would lower the space group to P2_1.", "The remaining notes are on the crystal's structure and ground state.", "Learned potentials relaxed some other structures of this formula and put them higher, and DFT didn't calculate them, so one may still be lower.", "The magnetic order is undecided, since the lowest states are too close to rank with confidence."]}, "run_times": {"this_property": ["r²SCAN finite-difference Γ-point phonons with their ground state (26 atoms, 36 k-points, spin-polarised): 19 min on 16 vCPUs (AMD EPYC).", "r²SCAN single point with Berry-phase polarisation, 44 runs (26 atoms, 45 k-points, spin-polarised): 64 s to 3.4 min each on 16 vCPUs (AMD EPYC), summing to 72 min.", "r²SCAN single point with Berry-phase polarisation, with its SCF unconverged, 5 runs (26 atoms, 45 k-points, spin-polarised): 86 s to 47 min each on 16 vCPUs (AMD EPYC), summing to 54 min.", "HSE06 single point (26 atoms, 12 k-points, spin-polarised): 1.8 min on 16 vCPUs (AMD EPYC).", "HSE06 DFPT permittivity and Born charges with their ground state (26 atoms, 12 k-points, spin-polarised): 15 min on 32 vCPUs (AMD EPYC).", "PBEsol single point (26 atoms, 36 k-points, spin-polarised): 34 s on 4 vCPUs (AMD EPYC).", "PBEsol single point (26 atoms, 126 k-points, spin-polarised): 33 s on 16 vCPUs (AMD EPYC).", "PBEsol single point with band energies, 3 runs (26 atoms, 126 k-points, spin-polarised): from 60 s (bands at 15 k-points) to 67 s (bands at 26 k-points) on 16 vCPUs (AMD EPYC), summing to 3.2 min.", "PBEsol DFPT permittivity and Born charges with their ground state, 2 runs (26 atoms, spin-polarised): 58 s (12 k-points) and 3.2 min (36 k-points, 144-point k-mesh for the field's response in a reduced basis) on 16 vCPUs (AMD EPYC).", "Together these used 49 vCPU-hours."]}}